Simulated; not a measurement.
{"material": "amorphous Si₀.₆Sn₀.₄O₂ on GaN", "family": "amorphous insulators on GaN and silicon carbide", "design": {"channel": "GaN", "host": "Si", "guest": "Sn", "share": 0.4, "nitrogen": 0}, "what": "one periodic stack of amorphous Si₀.₆Sn₀.₄O₂ and GaN(0001), with two interfaces", "formula": "Ga120Sn16H18N120O89Si24", "method": "Quenched from the melt with the learned potential PET-MAD, and partly relaxed in r²SCAN with the channel's inner planes held. The barriers use this stack's line-up, HSE06 edges for the channel, and dielectric-dependent PBE0 edges for the vibrating glass. The channel is two mirrored halves, whose backs are capped with hydrogen and face each other across a gap.", "check_against_measurements": {"summary": "Barriers for holes were compared with 18 photoemission values from three groups, mostly of simple oxides on GaN. A change of insulator within one group's values was 0.63 eV off, against 1.03 eV for predicting no change, but among the metal oxides alone it was hardly better than predicting no change. Barriers for electrons failed the same check (1.6 eV off, no better than no change), and oxynitrides, the interface's own dipole and the other properties are unchecked.", "properties": {"barrier for holes": {"bar": "missed, with an error in a change of 0.63 eV, where 0.5 was allowed and predicting no change gives 1.03", "least_change_taken_as_resolved": "0.65 eV"}}, "failed": {"barrier for electrons": "an error in a change of 1.63 eV, against a bar of 0.50 and 1.60 for predicting no change"}}, "known_limit": "Against 12 measured cases on GaN and SiC, ten of this method's conduction edges were within about 0.8 eV, as often high as low. MgO's was about 3 eV too low, and that of an oxide of Al and Ti 1.5 eV too high. So a change in the barrier for electrons between insulators was no better than predicting none.", "caveats": ["By our own rule, a cell is partly crystallised if its cations' strongest Bragg peak is over half a perfect crystal's. Glassy ones have 0.15 to 0.4 of it, and some lie between.", "The hybrid's gaps of these glasses can miss those of real films by about 2 eV either way. Silica's is 9.9 eV against a measured 8.9 (Afanas'ev and Stesmans, 2000), and MgO's barriers on GaN are 2.3 eV for holes and 0.1 for electrons, against a measured 1.2 and 2.8 (Supardan and colleagues, 2019)."], "against_photoemission": "This very pair wasn't compared. In the check's SiO₂ on GaN, the barrier for holes is within 0.1 eV of the median of 2 series of measurements (whose values span 1.2 eV). This design may miss by another amount.", "quench_ps": 13.8, "partly_crystallised": false, "strongest_bragg_peak_of_the_cations": 0.22, "barriers_ev": {"electrons": -0.423, "holes": 3.327}, "r2scan_gap_at_one_k_point_ev": 0.756, "largest_force_left_ev_angstrom": 0.127, "structure_from_learned_potential": {"lattice_angstrom": [[9.567, 5.524, 0.0], [-9.567, 5.524, 0.0], [0.0, 0.0, 49.048]], "sites_fractional": [["Ga", 0.001, 0.5055, 0.572], ["Ga", 0.1683, 0.8356, 0.571], ["Ga", 0.9962, 0.9988, 0.5722], ["Ga", 0.1658, 0.3345, 0.576], ["Ga", 0.3308, 0.667, 0.5716], ["Ga", 0.3343, 0.1657, 0.5727], ["Ga", 0.4964, 0.4914, 0.5753], ["Ga", 0.6647, 0.8343, 0.5706], ["Ga", 0.5009, 0.0016, 0.571], ["Ga", 0.6707, 0.3371, 0.5693], ["Ga", 0.8273, 0.6695, 0.5696], ["Ga", 0.8286, 0.1693, 0.5724], ["N", 0.1649, 0.669, 0.5578], ["N", 0.3325, 0.9998, 0.5584], ["N", 0.1651, 0.1668, 0.5609], ["N", 0.3314, 0.4977, 0.5608], ["N", 0.498, 0.832, 0.5585], ["N", 0.4981, 0.3294, 0.5584], ["N", 0.6575, 0.6619, 0.5585], ["N", 0.835, 0.0048, 0.5586], ["N", 0.6654, 0.1689, 0.5571], ["N", 0.8375, 0.5072, 0.5579], ["N", 0.9998, 0.8349, 0.5588], ["N", 0.0009, 0.337, 0.5606], ["Ga", 0.1663, 0.6668, 0.5188], ["Ga", 0.3337, 0.0005, 0.5191], ["Ga", 0.1667, 0.1673, 0.5203], ["Ga", 0.3333, 0.499, 0.5206], ["Ga", 0.4995, 0.8329, 0.5191], ["Ga", 0.4994, 0.333, 0.5193], ["Ga", 0.664, 0.6649, 0.5191], ["Ga", 0.834, 0.0012, 0.5192], ["Ga", 0.6666, 0.1668, 0.5185], ["Ga", 0.8345, 0.5009, 0.5186], ["Ga", 0.0005, 0.8338, 0.519], ["Ga", 0.0007, 0.3339, 0.5203], ["N", 0.0, 0.5, 0.506], ["N", 0.1667, 0.8333, 0.506], ["N", 0.0, 0.0, 0.506], ["N", 0.1667, 0.3333, 0.506], ["N", 0.3333, 0.6667, 0.506], ["N", 0.3333, 0.1667, 0.506], ["N", 0.5, 0.5, 0.506], ["N", 0.6667, 0.8333, 0.506], ["N", 0.5, 0.0, 0.506], ["N", 0.6667, 0.3333, 0.506], ["N", 0.8333, 0.6667, 0.506], ["N", 0.8333, 0.1667, 0.506], ["Ga", 0.0, 0.5, 0.4661], ["Ga", 0.1667, 0.8333, 0.4661], ["Ga", 0.0, 0.0, 0.4661], ["Ga", 0.1667, 0.3333, 0.4661], ["Ga", 0.3333, 0.6667, 0.4661], ["Ga", 0.3333, 0.1667, 0.4661], ["Ga", 0.5, 0.5, 0.4661], ["Ga", 0.6667, 0.8333, 0.4661], ["Ga", 0.5, 0.0, 0.4661], ["Ga", 0.6667, 0.3333, 0.4661], ["Ga", 0.8333, 0.6667, 0.4661], ["Ga", 0.8333, 0.1667, 0.4661], ["N", 0.1667, 0.6667, 0.4531], ["N", 0.3333, 1.0, 0.4531], ["N", 0.1667, 0.1667, 0.4531], ["N", 0.3333, 0.5, 0.4531], ["N", 0.5, 0.8333, 0.4531], ["N", 0.5, 0.3333, 0.4531], ["N", 0.6667, 0.6667, 0.4531], ["N", 0.8333, 1.0, 0.4531], ["N", 0.6667, 0.1667, 0.4531], ["N", 0.8333, 0.5, 0.4531], ["N", 0.0, 0.8333, 0.4531], ["N", 1.0, 0.3333, 0.4531], ["Ga", 0.1667, 0.6667, 0.4132], ["Ga", 0.3333, 1.0, 0.4132], ["Ga", 0.1667, 0.1667, 0.4132], ["Ga", 0.3333, 0.5, 0.4132], ["Ga", 0.5, 0.8333, 0.4132], ["Ga", 0.5, 0.3333, 0.4132], ["Ga", 0.6667, 0.6667, 0.4132], ["Ga", 0.8333, 1.0, 0.4132], ["Ga", 0.6667, 0.1667, 0.4132], ["Ga", 0.8333, 0.5, 0.4132], ["Ga", 0.0, 0.8333, 0.4132], ["Ga", 1.0, 0.3333, 0.4132], ["N", 0.0, 0.5, 0.4001], ["N", 0.1667, 0.8333, 0.4001], ["N", 0.0, 0.0, 0.4001], ["N", 0.1667, 0.3333, 0.4001], ["N", 0.3333, 0.6667, 0.4001], ["N", 0.3333, 0.1667, 0.4001], ["N", 0.5, 0.5, 0.4001], ["N", 0.6667, 0.8333, 0.4001], ["N", 0.5, 0.0, 0.4001], ["N", 0.6667, 0.3333, 0.4001], ["N", 0.8333, 0.6667, 0.4001], ["N", 0.8333, 0.1667, 0.4001], ["Ga", 0.0, 0.5, 0.3602], ["Ga", 0.1667, 0.8333, 0.3602], ["Ga", 0.0, 0.0, 0.3602], ["Ga", 0.1667, 0.3333, 0.3602], ["Ga", 0.3333, 0.6667, 0.3602], ["Ga", 0.3333, 0.1667, 0.3602], ["Ga", 0.5, 0.5, 0.3602], ["Ga", 0.6667, 0.8333, 0.3602], ["Ga", 0.5, 0.0, 0.3602], ["Ga", 0.6667, 0.3333, 0.3602], ["Ga", 0.8333, 0.6667, 0.3602], ["Ga", 0.8333, 0.1667, 0.3602], ["N", 0.1667, 0.6667, 0.3472], ["N", 0.3333, 1.0, 0.3472], ["N", 0.1667, 0.1667, 0.3472], ["N", 0.3333, 0.5, 0.3472], ["N", 0.5, 0.8333, 0.3472], ["N", 0.5, 0.3333, 0.3472], ["N", 0.6667, 0.6667, 0.3472], ["N", 0.8333, 1.0, 0.3472], ["N", 0.6667, 0.1667, 0.3472], ["N", 0.8333, 0.5, 0.3472], ["N", 0.0, 0.8333, 0.3472], ["N", 1.0, 0.3333, 0.3472], ["H", 0.3333, 1.0, 0.3264], ["H", 0.1667, 0.1667, 0.3264], ["H", 0.3333, 0.5, 0.3264], ["H", 0.5, 0.8333, 0.3264], ["H", 0.6667, 0.6667, 0.3264], ["H", 0.6667, 0.1667, 0.3264], ["H", 0.8333, 0.5, 0.3264], ["H", 0.0, 0.8333, 0.3264], ["H", 1.0, 0.3333, 0.3264], ["Ga", 0.0018, 0.4968, 0.9999], ["Ga", 0.1719, 0.837, 0.9988], ["Ga", 0.9832, 0.9834, 0.0028], ["Ga", 0.1633, 0.3306, 0.0005], ["Ga", 0.3365, 0.6672, 0.9993], ["Ga", 0.327, 0.1681, 0.9987], ["Ga", 0.511, 0.5161, 0.0008], ["Ga", 0.6721, 0.8204, 0.0005], ["Ga", 0.4992, 0.9964, 0.9989], ["Ga", 0.6661, 0.3359, 0.9978], ["Ga", 0.842, 0.6619, 0.9985], ["Ga", 0.8311, 0.1574, 0.9996], ["N", 0.1684, 0.6674, 0.0124], ["N", 0.3366, 0.0065, 0.0127], ["N", 0.1553, 0.1589, 0.0125], ["N", 0.3331, 0.4965, 0.0124], ["N", 0.5042, 0.8309, 0.0126], ["N", 0.4971, 0.3368, 0.0114], ["N", 0.682, 0.6634, 0.0158], ["N", 0.8246, 0.995, 0.0161], ["N", 0.666, 0.167, 0.0108], ["N", 0.8353, 0.4936, 0.0132], ["N", 0.0043, 0.828, 0.0133], ["N", 0.9978, 0.3274, 0.0132], ["Ga", 0.1668, 0.6671, 0.0522], ["Ga", 0.3338, 0.0009, 0.0523], ["Ga", 0.1653, 0.1656, 0.0526], ["Ga", 0.3334, 0.4998, 0.0526], ["Ga", 0.501, 0.8334, 0.0522], ["Ga", 0.5, 0.3339, 0.0518], ["Ga", 0.6693, 0.6668, 0.054], ["Ga", 0.8318, 0.9996, 0.0542], ["Ga", 0.6666, 0.167, 0.0516], ["Ga", 0.8332, 0.4993, 0.0524], ["Ga", 0.0003, 0.8313, 0.0528], ["Ga", 0.9992, 0.3323, 0.0528], ["N", 0.0, 0.5, 0.066], ["N", 0.1667, 0.8333, 0.066], ["N", 0.0, 0.0, 0.066], ["N", 0.1667, 0.3333, 0.066], ["N", 0.3333, 0.6667, 0.066], ["N", 0.3333, 0.1667, 0.066], ["N", 0.5, 0.5, 0.066], ["N", 0.6667, 0.8333, 0.066], ["N", 0.5, 0.0, 0.066], ["N", 0.6667, 0.3333, 0.066], ["N", 0.8333, 0.6667, 0.066], ["N", 0.8333, 0.1667, 0.066], ["Ga", 0.0, 0.5, 0.1059], ["Ga", 0.1667, 0.8333, 0.1059], ["Ga", 0.0, 0.0, 0.1059], ["Ga", 0.1667, 0.3333, 0.1059], ["Ga", 0.3333, 0.6667, 0.1059], ["Ga", 0.3333, 0.1667, 0.1059], ["Ga", 0.5, 0.5, 0.1059], ["Ga", 0.6667, 0.8333, 0.1059], ["Ga", 0.5, 0.0, 0.1059], ["Ga", 0.6667, 0.3333, 0.1059], ["Ga", 0.8333, 0.6667, 0.1059], ["Ga", 0.8333, 0.1667, 0.1059], ["N", 0.1667, 0.6667, 0.119], ["N", 0.3333, 1.0, 0.119], ["N", 0.1667, 0.1667, 0.119], ["N", 0.3333, 0.5, 0.119], ["N", 0.5, 0.8333, 0.119], ["N", 0.5, 0.3333, 0.119], ["N", 0.6667, 0.6667, 0.119], ["N", 0.8333, 1.0, 0.119], ["N", 0.6667, 0.1667, 0.119], ["N", 0.8333, 0.5, 0.119], ["N", 0.0, 0.8333, 0.119], ["N", 1.0, 0.3333, 0.119], ["Ga", 0.1667, 0.6667, 0.1589], ["Ga", 0.3333, 1.0, 0.1589], ["Ga", 0.1667, 0.1667, 0.1589], ["Ga", 0.3333, 0.5, 0.1589], ["Ga", 0.5, 0.8333, 0.1589], ["Ga", 0.5, 0.3333, 0.1589], ["Ga", 0.6667, 0.6667, 0.1589], ["Ga", 0.8333, 1.0, 0.1589], ["Ga", 0.6667, 0.1667, 0.1589], ["Ga", 0.8333, 0.5, 0.1589], ["Ga", 0.0, 0.8333, 0.1589], ["Ga", 1.0, 0.3333, 0.1589], ["N", 0.0, 0.5, 0.1719], ["N", 0.1667, 0.8333, 0.1719], ["N", 0.0, 0.0, 0.1719], ["N", 0.1667, 0.3333, 0.1719], ["N", 0.3333, 0.6667, 0.1719], ["N", 0.3333, 0.1667, 0.1719], ["N", 0.5, 0.5, 0.1719], ["N", 0.6667, 0.8333, 0.1719], ["N", 0.5, 0.0, 0.1719], ["N", 0.6667, 0.3333, 0.1719], ["N", 0.8333, 0.6667, 0.1719], ["N", 0.8333, 0.1667, 0.1719], ["Ga", 0.0, 0.5, 0.2118], ["Ga", 0.1667, 0.8333, 0.2118], ["Ga", 0.0, 0.0, 0.2118], ["Ga", 0.1667, 0.3333, 0.2118], ["Ga", 0.3333, 0.6667, 0.2118], ["Ga", 0.3333, 0.1667, 0.2118], ["Ga", 0.5, 0.5, 0.2118], ["Ga", 0.6667, 0.8333, 0.2118], ["Ga", 0.5, 0.0, 0.2118], ["Ga", 0.6667, 0.3333, 0.2118], ["Ga", 0.8333, 0.6667, 0.2118], ["Ga", 0.8333, 0.1667, 0.2118], ["N", 0.1667, 0.6667, 0.2249], ["N", 0.3333, 1.0, 0.2249], ["N", 0.1667, 0.1667, 0.2249], ["N", 0.3333, 0.5, 0.2249], ["N", 0.5, 0.8333, 0.2249], ["N", 0.5, 0.3333, 0.2249], ["N", 0.6667, 0.6667, 0.2249], ["N", 0.8333, 1.0, 0.2249], ["N", 0.6667, 0.1667, 0.2249], ["N", 0.8333, 0.5, 0.2249], ["N", 0.0, 0.8333, 0.2249], ["N", 1.0, 0.3333, 0.2249], ["H", 0.3333, 1.0, 0.2457], ["H", 0.1667, 0.1667, 0.2457], ["H", 0.3333, 0.5, 0.2457], ["H", 0.5, 0.8333, 0.2457], ["H", 0.6667, 0.6667, 0.2457], ["H", 0.6667, 0.1667, 0.2457], ["H", 0.8333, 0.5, 0.2457], ["H", 0.0, 0.8333, 0.2457], ["H", 1.0, 0.3333, 0.2457], ["O", 0.3622, 0.4122, 0.8283], ["O", 0.7896, 0.8251, 0.6543], ["Si", 0.1731, 0.6884, 0.6223], ["O", 0.2024, 0.3701, 0.6708], ["Si", 0.3304, 0.9127, 0.9444], ["Si", 0.8108, 0.3022, 0.9091], ["O", 0.8376, 0.1111, 0.9637], ["O", 0.0377, 0.9684, 0.7412], ["O", 0.6225, 0.8728, 0.6943], ["O", 0.7966, 0.1838, 0.6078], ["Si", 0.7447, 0.8384, 0.6856], ["Sn", 0.7975, 0.6489, 0.8276], ["O", 0.1803, 0.8371, 0.6104], ["Si", 0.1844, 0.2099, 0.9436], ["Sn", 0.5293, 0.3206, 0.6327], ["O", 0.6307, 0.5098, 0.8459], ["Si", 0.6304, 0.8126, 0.8258], ["O", 0.8626, 0.8894, 0.9724], ["O", 0.5431, 0.4962, 0.7904], ["Si", 0.7512, 0.5005, 0.9426], ["O", 0.272, 0.9839, 0.7632], ["O", 0.0117, 0.5603, 0.6102], ["Sn", 0.1725, 0.0063, 0.6335], ["O", 0.5743, 0.8042, 0.7949], ["O", 0.5688, 0.6696, 0.9727], ["Sn", 0.9153, 0.0682, 0.7323], ["O", 0.5844, 0.6862, 0.7477], ["O", 0.287, 0.6639, 0.6073], ["O", 0.8183, 0.2808, 0.8758], ["Si", 0.1191, 0.8524, 0.8259], ["Si", 0.3053, 0.0172, 0.6975], ["O", 0.2919, 0.4703, 0.7805], ["O", 0.52, 0.6754, 0.8433], ["Sn", 0.0319, 0.6086, 0.7787], ["O", 0.2129, 0.6575, 0.7615], ["O", 0.965, 0.4077, 0.7721], ["O", 0.3892, 0.2383, 0.6617], ["Si", 0.0626, 0.4023, 0.9417], ["O", 0.1421, 0.3234, 0.9588], ["O", 0.0818, 0.9548, 0.8089], ["O", 0.9545, 0.7536, 0.7039], ["Si", 0.8717, 0.0003, 0.9491], ["O", 0.2218, 0.9446, 0.6683], ["Si", 0.8167, 0.8316, 0.6222], ["O", 0.3178, 0.248, 0.7838], ["O", 0.9901, 0.726, 0.7557], ["O", 0.8895, 0.9668, 0.6982], ["O", 0.984, 0.7354, 0.8428], ["O", 0.6792, 0.0117, 0.6489], ["O", 0.8067, 0.6874, 0.6078], ["O", 0.448, 0.181, 0.8253], ["O", 0.8545, 0.6292, 0.9621], ["O", 0.776, 0.8107, 0.8228], ["O", 0.4678, 0.983, 0.8011], ["Sn", 0.0755, 0.709, 0.681], ["Sn", 0.3409, 0.8571, 0.7721], ["Si", 0.505, 0.1507, 0.9073], ["O", 0.7042, 0.8547, 0.6066], ["O", 0.3071, 0.183, 0.8692], ["O", 0.493, 0.0961, 0.8728], ["Sn", 0.6323, 0.0515, 0.6848], ["O", 0.6821, 0.6823, 0.6984], ["Si", 0.3725, 0.3072, 0.8924], ["O", 0.4311, 0.4712, 0.7148], ["O", 0.6803, 0.4733, 0.6556], ["O", 0.6119, 0.1947, 0.646], ["O", 0.6987, 0.3849, 0.6055], ["O", 0.1079, 0.1244, 0.6518], ["Si", 0.5909, 0.5888, 0.7235], ["O", 0.2476, 0.9406, 0.8469], ["O", 0.4535, 0.6671, 0.9165], ["Sn", 0.6579, 0.4367, 0.7713], ["O", 0.4713, 0.4373, 0.6104], ["O", 0.333, 0.141, 0.6103], ["O", 0.0155, 0.5235, 0.6994], ["O", 0.6523, 0.3644, 0.9613], ["Si", 0.3747, 0.402, 0.7956], ["O", 0.6532, 0.1691, 0.9158], ["Sn", 0.1162, 0.3734, 0.7614], ["O", 0.8284, 0.5472, 0.7958], ["Sn", 0.6257, 0.7048, 0.9342], ["O", 0.0762, 0.2899, 0.7227], ["O", 0.2567, 0.279, 0.9148], ["O", 0.4699, 0.9636, 0.9625], ["Sn", 0.158, 0.0647, 0.7752], ["O", 0.9997, 0.4605, 0.9637], ["O", 0.4943, 0.8708, 0.7498], ["Si", 0.5445, 0.1491, 0.8038], ["O", 0.3089, 0.6364, 0.9635], ["O", 0.3672, 0.041, 0.9224], ["O", 0.463, 0.0472, 0.6986], ["O", 0.3047, 0.7894, 0.923], ["O", 0.981, 0.9509, 0.6112], ["O", 0.0402, 0.1656, 0.7681], ["Sn", 0.9936, 0.3434, 0.6905], ["O", 0.8122, 0.178, 0.7068], ["Si", 0.3156, 0.6534, 0.9311], ["Sn", 0.6816, 0.1235, 0.855], ["O", 0.6681, 0.5029, 0.7348], ["O", 0.033, 0.0754, 0.9378], ["O", 0.1955, 0.6804, 0.6545], ["O", 0.5189, 0.0077, 0.6072], ["O", 0.9627, 0.268, 0.6534], ["O", 0.6658, 0.559, 0.9243], ["O", 0.7629, 0.9556, 0.7572], ["O", 0.4257, 0.4578, 0.8789], ["O", 0.6927, 0.208, 0.8199], ["Si", 0.1047, 0.2657, 0.644], ["O", 0.6596, 0.9457, 0.8448], ["O", 0.2921, 0.1968, 0.9631], ["O", 0.7595, 0.9025, 0.9258], ["O", 0.1619, 0.7609, 0.8054], ["O", 0.1772, 0.5113, 0.9205], ["O", 0.2035, 0.8699, 0.716], ["Si", 0.0453, 0.8303, 0.7303], ["O", 0.2784, 0.1388, 0.7101], ["O", 0.5816, 0.2379, 0.7757], ["O", 0.1941, 0.8734, 0.9623], ["O", 0.9774, 0.7199, 0.6484], ["O", 0.9384, 0.2898, 0.9219], ["O", 0.5042, 0.295, 0.904], ["Si", 0.6549, 0.1022, 0.6258], ["Sn", 0.8347, 0.5481, 0.6305], ["Si", 0.6049, 0.8294, 0.7616], ["O", 0.1421, 0.3121, 0.613], ["Si", 0.4858, 0.5167, 0.8489], ["O", 0.8194, 0.4461, 0.9185], ["Sn", 0.3274, 0.3144, 0.69], ["Si", 0.3661, 0.0992, 0.8524]]}, "structure_after_r2scan": {"lattice_angstrom": [[9.567, 5.524, 0.0], [-9.567, 5.524, 0.0], [0.0, 0.0, 49.048]], "sites_fractional": [["Ga", 0.0027, 0.5066, 0.5718], ["Ga", 0.1693, 0.8364, 0.5707], ["Ga", 0.9968, 0.9996, 0.5717], ["Ga", 0.1664, 0.3351, 0.5758], ["Ga", 0.3326, 0.6681, 0.5719], ["Ga", 0.3359, 0.1665, 0.5728], ["Ga", 0.4982, 0.4925, 0.5755], ["Ga", 0.6657, 0.8346, 0.5704], ["Ga", 0.5024, 0.0027, 0.5708], ["Ga", 0.6718, 0.3377, 0.5695], ["Ga", 0.8285, 0.6707, 0.5693], ["Ga", 0.8301, 0.1697, 0.5719], ["N", 0.1665, 0.6698, 0.5579], ["N", 0.3337, 0.0009, 0.5585], ["N", 0.1664, 0.1675, 0.5611], ["N", 0.3331, 0.4987, 0.5611], ["N", 0.4992, 0.8332, 0.5586], ["N", 0.4996, 0.3306, 0.5588], ["N", 0.6588, 0.6625, 0.5585], ["N", 0.8357, 0.005, 0.5585], ["N", 0.6672, 0.1703, 0.5571], ["N", 0.8385, 0.5081, 0.5582], ["N", 0.0008, 0.8356, 0.5588], ["N", 0.0021, 0.3381, 0.5606], ["Ga", 0.1666, 0.667, 0.5187], ["Ga", 0.3338, 0.0007, 0.519], ["Ga", 0.1669, 0.1675, 0.5201], ["Ga", 0.3336, 0.4993, 0.5205], ["Ga", 0.4996, 0.833, 0.519], ["Ga", 0.4995, 0.3332, 0.5193], ["Ga", 0.664, 0.665, 0.519], ["Ga", 0.834, 0.0012, 0.5189], ["Ga", 0.6668, 0.167, 0.5183], ["Ga", 0.8346, 0.5011, 0.5185], ["Ga", 0.0006, 0.8339, 0.5188], ["Ga", 0.0009, 0.334, 0.52], ["N", 0.0, 0.5, 0.506], ["N", 0.1667, 0.8333, 0.506], ["N", 0.0, 0.0, 0.506], ["N", 0.1667, 0.3333, 0.506], ["N", 0.3333, 0.6667, 0.506], ["N", 0.3333, 0.1667, 0.506], ["N", 0.5, 0.5, 0.506], ["N", 0.6667, 0.8333, 0.506], ["N", 0.5, 0.0, 0.506], ["N", 0.6667, 0.3333, 0.506], ["N", 0.8333, 0.6667, 0.506], ["N", 0.8333, 0.1667, 0.506], ["Ga", 0.0, 0.5, 0.4661], ["Ga", 0.1667, 0.8333, 0.4661], ["Ga", 0.0, 0.0, 0.4661], ["Ga", 0.1667, 0.3333, 0.4661], ["Ga", 0.3333, 0.6667, 0.4661], ["Ga", 0.3333, 0.1667, 0.4661], ["Ga", 0.5, 0.5, 0.4661], ["Ga", 0.6667, 0.8333, 0.4661], ["Ga", 0.5, 0.0, 0.4661], ["Ga", 0.6667, 0.3333, 0.4661], ["Ga", 0.8333, 0.6667, 0.4661], ["Ga", 0.8333, 0.1667, 0.4661], ["N", 0.1667, 0.6667, 0.4531], ["N", 0.3333, 1.0, 0.4531], ["N", 0.1667, 0.1667, 0.4531], ["N", 0.3333, 0.5, 0.4531], ["N", 0.5, 0.8333, 0.4531], ["N", 0.5, 0.3333, 0.4531], ["N", 0.6667, 0.6667, 0.4531], ["N", 0.8333, 1.0, 0.4531], ["N", 0.6667, 0.1667, 0.4531], ["N", 0.8333, 0.5, 0.4531], ["N", 0.0, 0.8333, 0.4531], ["N", 1.0, 0.3333, 0.4531], ["Ga", 0.1667, 0.6667, 0.4132], ["Ga", 0.3333, 1.0, 0.4132], ["Ga", 0.1667, 0.1667, 0.4132], ["Ga", 0.3333, 0.5, 0.4132], ["Ga", 0.5, 0.8333, 0.4132], ["Ga", 0.5, 0.3333, 0.4132], ["Ga", 0.6667, 0.6667, 0.4132], ["Ga", 0.8333, 1.0, 0.4132], ["Ga", 0.6667, 0.1667, 0.4132], ["Ga", 0.8333, 0.5, 0.4132], ["Ga", 0.0, 0.8333, 0.4132], ["Ga", 1.0, 0.3333, 0.4132], ["N", 0.0, 0.5, 0.4001], ["N", 0.1667, 0.8333, 0.4001], ["N", 0.0, 0.0, 0.4001], ["N", 0.1667, 0.3333, 0.4001], ["N", 0.3333, 0.6667, 0.4001], ["N", 0.3333, 0.1667, 0.4001], ["N", 0.5, 0.5, 0.4001], ["N", 0.6667, 0.8333, 0.4001], ["N", 0.5, 0.0, 0.4001], ["N", 0.6667, 0.3333, 0.4001], ["N", 0.8333, 0.6667, 0.4001], ["N", 0.8333, 0.1667, 0.4001], ["Ga", 0.0, 0.5, 0.3602], ["Ga", 0.1667, 0.8333, 0.3602], ["Ga", 0.0, 0.0, 0.3602], ["Ga", 0.1667, 0.3333, 0.3602], ["Ga", 0.3333, 0.6667, 0.3602], ["Ga", 0.3333, 0.1667, 0.3602], ["Ga", 0.5, 0.5, 0.3602], ["Ga", 0.6667, 0.8333, 0.3602], ["Ga", 0.5, 0.0, 0.3602], ["Ga", 0.6667, 0.3333, 0.3602], ["Ga", 0.8333, 0.6667, 0.3602], ["Ga", 0.8333, 0.1667, 0.3602], ["N", 0.1667, 0.6667, 0.3472], ["N", 0.3333, 1.0, 0.3472], ["N", 0.1667, 0.1667, 0.3472], ["N", 0.3333, 0.5, 0.3472], ["N", 0.5, 0.8333, 0.3472], ["N", 0.5, 0.3333, 0.3472], ["N", 0.6667, 0.6667, 0.3472], ["N", 0.8333, 1.0, 0.3472], ["N", 0.6667, 0.1667, 0.3472], ["N", 0.8333, 0.5, 0.3472], ["N", 0.0, 0.8333, 0.3472], ["N", 1.0, 0.3333, 0.3472], ["H", 0.3333, 1.0, 0.3264], ["H", 0.1667, 0.1667, 0.3264], ["H", 0.3333, 0.5, 0.3264], ["H", 0.5, 0.8333, 0.3264], ["H", 0.6667, 0.6667, 0.3264], ["H", 0.6667, 0.1667, 0.3264], ["H", 0.8333, 0.5, 0.3264], ["H", 0.0, 0.8333, 0.3264], ["H", 1.0, 0.3333, 0.3264], ["Ga", 0.0013, 0.4968, 0.0002], ["Ga", 0.1717, 0.8372, 0.9989], ["Ga", 0.984, 0.9836, 0.0031], ["Ga", 0.1632, 0.3307, 0.0011], ["Ga", 0.3352, 0.6671, 0.9997], ["Ga", 0.3268, 0.1686, 0.9989], ["Ga", 0.5105, 0.5156, 0.0012], ["Ga", 0.6692, 0.8201, 0.0012], ["Ga", 0.499, 0.9971, 0.9991], ["Ga", 0.6658, 0.336, 0.9979], ["Ga", 0.8414, 0.6621, 0.9988], ["Ga", 0.831, 0.1569, 0.9997], ["N", 0.1678, 0.6675, 0.0125], ["N", 0.3363, 0.0069, 0.0127], ["N", 0.1554, 0.1595, 0.0125], ["N", 0.333, 0.497, 0.0124], ["N", 0.5029, 0.8312, 0.0127], ["N", 0.4971, 0.3368, 0.0113], ["N", 0.6813, 0.6641, 0.0159], ["N", 0.8241, 0.9939, 0.0159], ["N", 0.6665, 0.1674, 0.0108], ["N", 0.8346, 0.4938, 0.0131], ["N", 0.0041, 0.8277, 0.0134], ["N", 0.9975, 0.3273, 0.0132], ["Ga", 0.1666, 0.6672, 0.0523], ["Ga", 0.3336, 0.0009, 0.0524], ["Ga", 0.1652, 0.1656, 0.0528], ["Ga", 0.3334, 0.4999, 0.0528], ["Ga", 0.5008, 0.8336, 0.0525], ["Ga", 0.5, 0.3339, 0.052], ["Ga", 0.6694, 0.6669, 0.0542], ["Ga", 0.8316, 0.9996, 0.0542], ["Ga", 0.6666, 0.1671, 0.0517], ["Ga", 0.8332, 0.4994, 0.0525], ["Ga", 0.0003, 0.8312, 0.0529], ["Ga", 0.9991, 0.3324, 0.0529], ["N", 0.0, 0.5, 0.066], ["N", 0.1667, 0.8333, 0.066], ["N", 0.0, 0.0, 0.066], ["N", 0.1667, 0.3333, 0.066], ["N", 0.3333, 0.6667, 0.066], ["N", 0.3333, 0.1667, 0.066], ["N", 0.5, 0.5, 0.066], ["N", 0.6667, 0.8333, 0.066], ["N", 0.5, 0.0, 0.066], ["N", 0.6667, 0.3333, 0.066], ["N", 0.8333, 0.6667, 0.066], ["N", 0.8333, 0.1667, 0.066], ["Ga", 0.0, 0.5, 0.1059], ["Ga", 0.1667, 0.8333, 0.1059], ["Ga", 0.0, 0.0, 0.1059], ["Ga", 0.1667, 0.3333, 0.1059], ["Ga", 0.3333, 0.6667, 0.1059], ["Ga", 0.3333, 0.1667, 0.1059], ["Ga", 0.5, 0.5, 0.1059], ["Ga", 0.6667, 0.8333, 0.1059], ["Ga", 0.5, 0.0, 0.1059], ["Ga", 0.6667, 0.3333, 0.1059], ["Ga", 0.8333, 0.6667, 0.1059], ["Ga", 0.8333, 0.1667, 0.1059], ["N", 0.1667, 0.6667, 0.119], ["N", 0.3333, 1.0, 0.119], ["N", 0.1667, 0.1667, 0.119], ["N", 0.3333, 0.5, 0.119], ["N", 0.5, 0.8333, 0.119], ["N", 0.5, 0.3333, 0.119], ["N", 0.6667, 0.6667, 0.119], ["N", 0.8333, 1.0, 0.119], ["N", 0.6667, 0.1667, 0.119], ["N", 0.8333, 0.5, 0.119], ["N", 0.0, 0.8333, 0.119], ["N", 1.0, 0.3333, 0.119], ["Ga", 0.1667, 0.6667, 0.1589], ["Ga", 0.3333, 1.0, 0.1589], ["Ga", 0.1667, 0.1667, 0.1589], ["Ga", 0.3333, 0.5, 0.1589], ["Ga", 0.5, 0.8333, 0.1589], ["Ga", 0.5, 0.3333, 0.1589], ["Ga", 0.6667, 0.6667, 0.1589], ["Ga", 0.8333, 1.0, 0.1589], ["Ga", 0.6667, 0.1667, 0.1589], ["Ga", 0.8333, 0.5, 0.1589], ["Ga", 0.0, 0.8333, 0.1589], ["Ga", 1.0, 0.3333, 0.1589], ["N", 0.0, 0.5, 0.1719], ["N", 0.1667, 0.8333, 0.1719], ["N", 0.0, 0.0, 0.1719], ["N", 0.1667, 0.3333, 0.1719], ["N", 0.3333, 0.6667, 0.1719], ["N", 0.3333, 0.1667, 0.1719], ["N", 0.5, 0.5, 0.1719], ["N", 0.6667, 0.8333, 0.1719], ["N", 0.5, 0.0, 0.1719], ["N", 0.6667, 0.3333, 0.1719], ["N", 0.8333, 0.6667, 0.1719], ["N", 0.8333, 0.1667, 0.1719], ["Ga", 0.0, 0.5, 0.2118], ["Ga", 0.1667, 0.8333, 0.2118], ["Ga", 0.0, 0.0, 0.2118], ["Ga", 0.1667, 0.3333, 0.2118], ["Ga", 0.3333, 0.6667, 0.2118], ["Ga", 0.3333, 0.1667, 0.2118], ["Ga", 0.5, 0.5, 0.2118], ["Ga", 0.6667, 0.8333, 0.2118], ["Ga", 0.5, 0.0, 0.2118], ["Ga", 0.6667, 0.3333, 0.2118], ["Ga", 0.8333, 0.6667, 0.2118], ["Ga", 0.8333, 0.1667, 0.2118], ["N", 0.1667, 0.6667, 0.2249], ["N", 0.3333, 1.0, 0.2249], ["N", 0.1667, 0.1667, 0.2249], ["N", 0.3333, 0.5, 0.2249], ["N", 0.5, 0.8333, 0.2249], ["N", 0.5, 0.3333, 0.2249], ["N", 0.6667, 0.6667, 0.2249], ["N", 0.8333, 1.0, 0.2249], ["N", 0.6667, 0.1667, 0.2249], ["N", 0.8333, 0.5, 0.2249], ["N", 0.0, 0.8333, 0.2249], ["N", 1.0, 0.3333, 0.2249], ["H", 0.3333, 1.0, 0.2457], ["H", 0.1667, 0.1667, 0.2457], ["H", 0.3333, 0.5, 0.2457], ["H", 0.5, 0.8333, 0.2457], ["H", 0.6667, 0.6667, 0.2457], ["H", 0.6667, 0.1667, 0.2457], ["H", 0.8333, 0.5, 0.2457], ["H", 0.0, 0.8333, 0.2457], ["H", 1.0, 0.3333, 0.2457], ["O", 0.3623, 0.4143, 0.8273], ["O", 0.7922, 0.8305, 0.6542], ["Si", 0.1773, 0.6942, 0.6224], ["O", 0.2055, 0.3758, 0.671], ["Si", 0.3326, 0.9138, 0.9444], ["Si", 0.8118, 0.3044, 0.9093], ["O", 0.8379, 0.1112, 0.9636], ["O", 0.0388, 0.9781, 0.7409], ["O", 0.6257, 0.8871, 0.6948], ["O", 0.8019, 0.1802, 0.6078], ["Si", 0.7444, 0.8496, 0.6849], ["Sn", 0.796, 0.6553, 0.827], ["O", 0.1816, 0.8414, 0.6103], ["Si", 0.1857, 0.2141, 0.9436], ["Sn", 0.536, 0.3215, 0.6328], ["O", 0.6314, 0.5142, 0.8454], ["Si", 0.6286, 0.8172, 0.8249], ["O", 0.8752, 0.8962, 0.9717], ["O", 0.5436, 0.5047, 0.7894], ["Si", 0.7508, 0.5018, 0.9426], ["O", 0.2752, 0.9954, 0.7631], ["O", 0.0166, 0.5643, 0.6104], ["Sn", 0.1711, 0.0077, 0.6327], ["O", 0.5734, 0.8121, 0.7941], ["O", 0.5724, 0.6724, 0.9726], ["Sn", 0.9158, 0.0758, 0.7318], ["O", 0.5872, 0.696, 0.7473], ["O", 0.2935, 0.6728, 0.6076], ["O", 0.8203, 0.2814, 0.8759], ["Si", 0.1186, 0.8595, 0.8257], ["Si", 0.306, 0.0264, 0.6972], ["O", 0.2898, 0.4786, 0.7804], ["O", 0.5188, 0.6774, 0.8419], ["Sn", 0.0331, 0.6194, 0.7782], ["O", 0.213, 0.6685, 0.7605], ["O", 0.9685, 0.4183, 0.7731], ["O", 0.404, 0.2483, 0.6631], ["Si", 0.0641, 0.4056, 0.9419], ["O", 0.1431, 0.3265, 0.9588], ["O", 0.0858, 0.9663, 0.809], ["O", 0.9546, 0.7599, 0.7038], ["Si", 0.8754, 0.0032, 0.9489], ["O", 0.2206, 0.9512, 0.6682], ["Si", 0.8171, 0.833, 0.6221], ["O", 0.3199, 0.2586, 0.7815], ["O", 0.9924, 0.7394, 0.7559], ["O", 0.8913, 0.9766, 0.6977], ["O", 0.9816, 0.7433, 0.8423], ["O", 0.6807, 0.007, 0.6484], ["O", 0.8083, 0.6885, 0.6079], ["O", 0.4457, 0.1841, 0.8251], ["O", 0.8518, 0.6304, 0.9622], ["O", 0.7748, 0.8164, 0.8215], ["O", 0.4686, 0.9897, 0.8004], ["Sn", 0.0764, 0.7178, 0.6806], ["Sn", 0.3424, 0.867, 0.7712], ["Si", 0.5045, 0.1529, 0.9074], ["O", 0.7032, 0.8532, 0.6064], ["O", 0.3067, 0.1864, 0.8692], ["O", 0.4918, 0.0989, 0.8726], ["Sn", 0.6308, 0.0627, 0.6827], ["O", 0.6818, 0.6931, 0.6978], ["Si", 0.3739, 0.3114, 0.8923], ["O", 0.4333, 0.4787, 0.7149], ["O", 0.6904, 0.4691, 0.6563], ["O", 0.6179, 0.1903, 0.6474], ["O", 0.7045, 0.3798, 0.6062], ["O", 0.1157, 0.1327, 0.6514], ["Si", 0.5929, 0.5992, 0.723], ["O", 0.2468, 0.9444, 0.8468], ["O", 0.4551, 0.6658, 0.9166], ["Sn", 0.6572, 0.4434, 0.7704], ["O", 0.4868, 0.4458, 0.6112], ["O", 0.3362, 0.1463, 0.611], ["O", 0.0142, 0.5305, 0.6987], ["O", 0.6531, 0.3647, 0.9611], ["Si", 0.3754, 0.4102, 0.7946], ["O", 0.6533, 0.1709, 0.9154], ["Sn", 0.1141, 0.3787, 0.7614], ["O", 0.8276, 0.5558, 0.7948], ["Sn", 0.628, 0.7064, 0.9344], ["O", 0.0686, 0.2964, 0.7228], ["O", 0.2608, 0.2861, 0.915], ["O", 0.4722, 0.9679, 0.9625], ["Sn", 0.1589, 0.0732, 0.775], ["O", 0.0005, 0.4632, 0.9637], ["O", 0.4943, 0.8786, 0.7489], ["Si", 0.5456, 0.1556, 0.8039], ["O", 0.3121, 0.6399, 0.9636], ["O", 0.3676, 0.0425, 0.9224], ["O", 0.4622, 0.053, 0.6986], ["O", 0.3105, 0.7927, 0.9227], ["O", 0.9814, 0.953, 0.6111], ["O", 0.0392, 0.1731, 0.7683], ["Sn", 0.9886, 0.3496, 0.6898], ["O", 0.8077, 0.1893, 0.7053], ["Si", 0.3185, 0.6553, 0.9313], ["Sn", 0.6811, 0.1261, 0.8553], ["O", 0.6718, 0.5144, 0.7343], ["O", 0.0346, 0.0823, 0.9364], ["O", 0.1981, 0.6888, 0.6547], ["O", 0.5212, 0.0156, 0.6071], ["O", 0.9674, 0.2758, 0.653], ["O", 0.6662, 0.5603, 0.9238], ["O", 0.7636, 0.9669, 0.7569], ["O", 0.4262, 0.4605, 0.878], ["O", 0.6919, 0.2119, 0.8205], ["Si", 0.11, 0.2732, 0.6438], ["O", 0.6565, 0.9478, 0.8446], ["O", 0.2904, 0.1967, 0.963], ["O", 0.7617, 0.9032, 0.9259], ["O", 0.1602, 0.7672, 0.8053], ["O", 0.1785, 0.5145, 0.9207], ["O", 0.2045, 0.8801, 0.7161], ["Si", 0.0469, 0.8403, 0.7298], ["O", 0.2785, 0.1475, 0.71], ["O", 0.5855, 0.2467, 0.776], ["O", 0.1952, 0.871, 0.9622], ["O", 0.9769, 0.7248, 0.6482], ["O", 0.9394, 0.2927, 0.922], ["O", 0.5049, 0.2976, 0.9037], ["Si", 0.6598, 0.0998, 0.6254], ["Sn", 0.8393, 0.5508, 0.63], ["Si", 0.6057, 0.8387, 0.7609], ["O", 0.151, 0.3224, 0.6131], ["Si", 0.485, 0.5194, 0.8481], ["O", 0.8193, 0.448, 0.9182], ["Sn", 0.333, 0.3234, 0.6896], ["Si", 0.3657, 0.1029, 0.8525]]}, "definitions": "The barrier for holes is the channel's valence edge less the insulator's, and that for electrons is the insulator's conduction edge less the channel's. By our own rule, the glass's valence edge passes over one filled level for every 20 anions, which in oxides usually puts it 0.2 to 0.7 eV under the highest, and with nitrogen can put it further. Its conduction edge passes over up to as many empty levels that are spread over fewer than ten atoms.", "run_times": ["r²SCAN and HSE06 on the channel's crystal (4 atoms): 11 s on 16 vCPUs (Intel Xeon).", "melt, quench and vibrations of the glass with PET-MAD, 6 runs (114 atoms): 1,793 to 2,736 s each on 4 vCPUs (AMD EPYC).", "r²SCAN relaxation of the glass in the DFT code, 6 runs (114 atoms): 236 to 503 s each on 16 vCPUs (AMD EPYC).", "levels of the glass in the DFT code, once with HSE06 and twice with dielectric-dependent PBE0, 6 runs (114 atoms): 287 to 449 s each on 16 vCPUs (AMD EPYC).", "melt and quench of the insulator on the channel with PET-MAD, 10 runs (297 atoms): 664 to 1,768 s each on 16 vCPUs (AMD EPYC, Intel Xeon).", "r²SCAN relaxation of the stack in the DFT code, 10 runs (387 atoms): 360 to 1,059 s each on 16 vCPUs (AMD EPYC, Intel Xeon)."]}